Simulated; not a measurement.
{"what": "Modifying a surface, as before an etch: OH replaced by Cl, on hydroxylated wurtzite ZnO(0001), with 5.6 bridging OH per nm²", "coverage": "2 exchanges in the cell, which is 1.8 per nm², or 1/6 for each (1×1) cell of the unreconstructed face", "series": "The coverage changes, through 1, 2, 4 and 6 in the cell.", "method": "Plane-wave PAW DFT in our DFT code, with a smooth cutoff centred on 570 eV, a Γ-centred 2×2 mesh, a dipole correction, and Gaussian smearing of 0.02 eV, extrapolated to zero. Slabs and gases were relaxed in r²SCAN+rVV10. RPBE, rev-vdW-DF2 and HSE06 are single points on the r²SCAN+rVV10 structures and lattice, and of those only rev-vdW-DF2 has dispersion. The cell keeps the untreated lattice, so a modified layer can be strained. Energies have no zero-point, thermal or spin–orbit terms, and none is a barrier. Each slab's energy had a search for lower electronic states, spin-polarised ones included (a lighter one in HSE06). Each gas is the lowest of a few shapes, in each functional's own lowest spin, which needn't be the measured ground state.", "starting_surface": "Zn₄₈H₁₂O₅₄, over 108.1 Å². The slab was cut from the bulk crystal, with 4 bilayers, of which the lowest 2 are held. It has one OH for every two top Zn, at places that were sought with the learned potential PET-MAD and ranked in r²SCAN+rVV10. Its back has H on half of the O, which fills its bands. The slab is undoped, so the field of the crystal's spontaneous polarisation isn't screened by carriers.", "search": "Basin hopping with short anneals, on the learned potentials PET-MAD-XS and PET-MAD-S (1.6), which have no spin, tried 8,100 structures, with the added atoms on the surface, in its bonds and beneath it. The lowest structures at a lower coverage (repeated at other sites) and with other added elements were also tried here, first on a learned potential. The surface's own atoms could move, but none was added or lost beyond the exchange, which fixes only the net composition. A structure didn't count if a molecule had come off (but for a hydride that hydrogen bonds hold), if two like added atoms had bonded, if one lay among the held atoms, or if it stood over 6 Å above the starting top. DFT calculated 16 of them and relaxed 16, with PET-MAD-S choosing the optimiser's steps. The lowest in this cell needn't be the real surface's form, nor one that it can reach.", "known_errors": "This surface's values haven't been checked against measurements. On elemental metals, r²SCAN+rVV10 overbound 14 measured adatoms by a mean 12% of their bonds (0.41 eV), and RPBE erred by 5%. Against nine measured enthalpies of reactions among main-group gases, the bare electronic energies were off by a mean 2% (0.16 eV) in r²SCAN+rVV10, 8% in RPBE, 5% in rev-vdW-DF2 and 2% in HSE06. Against four of tungsten's fluorides, which also lack spin–orbit coupling, r²SCAN+rVV10 overbound by a mean 7% (0.9 eV). Removal energies haven't been checked against measurements, and aren't etch rates. They can jump by several eV between coverages, with how well the hole heals. Of about 1,600 whose remaining atoms another calculation also reached, a fifth were over 10% lower with the rest in its lowest known form. RPBE's removal energies can be far below the others'. In one test each on Si, TiN and HfO₂, relaxing the slabs in RPBE at its own volume raised them by 1, 5 and 19% (up to 0.65 eV), which closed under a fifth of that difference. A second search, twice as hard and from another seed, ended over 0.05 eV a cell above or below the first in 3 of 78 plain overlayers, and in 33 of 76 rebuilt layers. Those 33 differed by a median 3% of the mean reaction energy (0.04 eV), and four by over 10%. On the same structures and one k-point, VASP differed from our DFT code by a mean 0.7% in both 173 reaction energies (0.01 eV) and 100 removal energies (0.03 eV). Lower structures can still have been missed. A rebuilt layer's shift of levels depends on the structure that its search ended in, which all the methods share. In 76 such layers a second search moved it by a mean 22% (0.24 eV) in r²SCAN+rVV10, and by up to 2 eV, with a change of sign. It moved 78 plain overlayers' shifts by a mean 4%, and seven of those by 0.05 to 0.5 eV.", "lowest_structure_in_r²SCAN+rVV10": "Back bonds broken in the cell, besides those of the atoms that were exchanged: 2 (2 of them to the starting surface's bridging OH, NHₓ or F). Added atoms that lie beneath a neighbour: 0. New bonds among the surface's own atoms: 2 Zn–O.", "reaction_energies_eV (negative is downhill)": [{"reaction": "OH(surface) + HCl(g) → Cl(surface) + H₂O(g)", "mean_from_the_starting_surface": {"r²SCAN+rVV10": -1.15, "RPBE": -1.08, "rev-vdW-DF2": -1.09, "HSE06": -1.18}, "methods_on_its_sign": "they agree", "mean_from_1_to_2_in_the_cell": {"r²SCAN+rVV10": -1.1, "RPBE": -1.04, "rev-vdW-DF2": -1.05, "HSE06": -1.13}}, {"reaction": "OH(surface) + 1/2 Cl₂(g) → Cl(surface) + 1/2 O₂(g) + 1/2 H₂(g)", "mean_from_the_starting_surface": {"r²SCAN+rVV10": 0.38, "RPBE": 0.37, "rev-vdW-DF2": 0.48, "HSE06": 0.46}, "methods_on_its_sign": "they agree"}], "taking_off_an_atom": {"about": "The energy to take one atom of the surface into the gas, alone or with ligands from within 5 Å. PET-MAD-S ranked up to 12 unlike atoms that have enough within that reach, mostly with only their own and the nearest others, and DFT relaxed what the easiest of those left behind. That had no further search, so each value is an upper bound on its reaction's energy in this cell. A lone atom was taken from a modified site. Bonds and moves are net changes, since a like atom can drop into the hole. Only these products were tried.", "from_this_surface": [{"leaves_as": "ZnCl₂(g)", "its_unpaired_electrons_in_r²SCAN+rVV10": 0, "energy_eV": {"r²SCAN+rVV10": 4.96, "RPBE": 2.93, "rev-vdW-DF2": 4.25, "HSE06": 4.05}, "methods_on_the_sign": "they agree", "bonds_cut": {"Zn–O": 4, "Zn–Cl": 4}, "net_bonds_gained_by_the_rest": {"Zn–O": -1}, "its_ligands": "It had none of its 2 ligands, and took 2 from other atoms.", "atoms_tried": 3, "largest_move_of_the_rest_Å": 0.91, "with_the_rest_in_its_lowest_known_form": {"about": "Another calculation reached a lower structure of the remaining atoms, by taking ZnF₂ off the surface with OH replaced by F (2 in the cell). Getting there from this one may take several hops, which weren't calculated.", "energy_eV": {"r²SCAN+rVV10": 4.69, "RPBE": 2.73, "rev-vdW-DF2": 4.01, "HSE06": 3.77}}}]}, "the_modified_layer": {"about": "All in r²SCAN+rVV10, as means over each group. For the surface's own atoms, two numbers are the values before and after the modification. Bonds are judged by distance. A back bond joins two of the starting surface's atoms, other than H and terminal groups, and counts as broken once it's 25% longer or another atom has gone into it. ICOHP (more negative for a stronger covalent bond, and not a bond energy) and the bond order ICOBI come from our DFT code's own, still provisional projection, and compare only between bonds of the same elements. Bader's charges are left out where their basins are in doubt. Löwdin's depend on the projection, and show only trends.", "added_atoms": [{"atoms": "2 Cl, bonded to 2 Zn", "height_over_those_Å": 1.87, "Bader_charge_e": -0.69, "Löwdin_charge_e": -0.65, "Cl–Zn": {"length_Å": 2.486, "range_Å": [2.39, 2.61], "ICOHP_eV": -1.23, "ICOBI": 0.2}}], "lowest_and_highest_added_atom_over_the_starting_top_Å": [-0.39, -0.32], "mean_distance_to_the_nearest_like_added_atom_Å": {"Cl": 5.84}, "the_surface's_atoms": [{"atoms": "4 Zn, bonded to 1 Cl of the added atoms", "rise_Å": -0.07, "Bader_charge_e": [1.32, 1.28], "change_of_Löwdin_charge_e": -0.02, "back_bonds_an_atom": {"before": 4.8, "kept": 3.2, "broken": 0.5, "lost_in_the_exchange": 1.0}, "kept_back_bonds": {"to": "O", "length_Å": [2.022, 1.993], "ICOHP_eV": [-1.82, -1.94], "ICOBI": [0.239, 0.256]}}], "broken_back_bonds_in_the_cell": 2}, "levels_eV": {"about": "The edges are the highest filled and lowest empty levels on the mesh, from the vacuum over the top face. The whole slab's are often states of its untreated back, so the upper half's take only levels with a third or more of their weight above about the starting slab's middle, and can jump by 1 eV or more as a level crosses that share. They are a thin slab's, which may be surface states, and aren't the bulk's ionisation energy or electron affinity.", "edges": {"r²SCAN+rVV10": {"before": {"whole_slab": [-4.23, -2.66], "upper_half": [-4.23, -2.66]}, "after": {"whole_slab": [-5.61, -3.96], "upper_half": [-5.61, -3.96]}}, "HSE06": {"before": {"whole_slab": [-5.0, -2.15], "upper_half": [-5.0, -2.15]}, "after": {"whole_slab": [-6.44, -3.51], "upper_half": [-6.44, -3.51]}}}, "rise_of_the_vacuum_level_over_the_held_atoms'_potential": {"r²SCAN+rVV10": 1.37, "RPBE": 1.32, "rev-vdW-DF2": 1.3, "HSE06": 1.45}}, "other_structures": {"others_that_r²SCAN+rVV10_relaxed_to_within_0.01_to_0.2_eV_a_cell": 8, "some_with_other_sites_or_bonds (which needn't be the next lowest)": [{"r²SCAN+rVV10_energy_above_this_one_eV_a_cell": 0.02, "added_atoms": "2 Cl bonded to 3 Zn. Broken bonds of the surface's own: 0."}]}, "structure": {"about": "Relaxed in r²SCAN+rVV10, in Cartesian Å, and without its 78 deepest atoms.", "cell": [[11.174, 0.0, 0.0], [-5.587, 9.677, 0.0], [0.0, 0.0, 31.0]], "added": ["Cl 0.27 0.19 13.34", "Cl -0.38 5.99 13.27"], "others": ["H 5.20 3.28 13.67", "H 5.23 6.57 13.64", "H -0.33 9.31 13.61", "H 8.69 1.63 13.60", "O 5.32 3.23 12.72", "O 5.31 6.47 12.69", "O -0.21 9.52 12.68", "O 8.41 1.64 12.68", "Zn 6.39 1.61 11.72", "Zn 6.33 8.00 11.58", "Zn 6.22 4.82 11.56", "Zn 0.75 8.13 11.44", "Zn 9.19 0.17 11.42", "Zn 0.78 4.86 11.41", "Zn 0.90 1.45 11.40", "Zn 3.73 6.53 11.36", "Zn 3.77 3.19 11.36", "Zn -1.90 6.29 11.34", "Zn -1.78 9.56 11.33", "Zn 9.11 3.05 11.32", "O 1.80 3.19 11.04", "O 1.80 6.49 10.95", "O 7.38 6.39 10.94", "O -3.68 9.52 10.86", "O 7.26 3.28 10.80", "O 7.34 0.01 10.78", "O 4.51 8.22 10.76", "O -1.05 4.62 10.73", "O 4.56 1.55 10.69", "O -0.89 1.62 10.65", "O -1.03 7.87 10.65", "O 4.44 4.87 10.64"]}, "run_times": ["r²SCAN+rVV10 relaxation of the starting surface in our DFT code, with other functionals' single points (114 atoms): 723 s on 16 vCPUs (AMD EPYC).", "r²SCAN+rVV10 relaxations of a gas in our DFT code, with other functionals' single points, 6 runs (2 to 3 atoms): 29 to 800 s each on 8 vCPUs (AMD EPYC).", "r²SCAN+rVV10 relaxations with the treatment undone, in our DFT code (114 atoms): 227 s on 16 vCPUs (AMD EPYC).", "HSE06 single points in our DFT code, from r²SCAN+rVV10's states, 2 runs (112 to 114 atoms): 49 to 55 s each on one H200.", "basin hopping on the learned potentials PET-MAD-XS and PET-MAD-S (1.6), 2 runs (112 atoms): 1,807 to 1,934 s each on 16 vCPUs (AMD EPYC).", "r²SCAN+rVV10 relaxations of a coverage's candidates in our DFT code, with other functionals' single points (112 atoms): 3,428 s on 16 vCPUs (Intel Xeon).", "relaxations with a learned potential, and not DFT, 2 runs (112 atoms): 1 s each on one shared H100.", "r²SCAN+rVV10 relaxations of the surfaces that products leave behind, in our DFT code, with other functionals' single points (109 atoms): 1,095 s on 16 vCPUs (AMD EPYC)."]}